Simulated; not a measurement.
{"formula": "Mg6CoO8", "space_group": "Fm-3m", "property": "refractive index and optical absorption", "method": {"name": "r²SCAN+U by independent particles, moved to HSE06's gap, without excitons, local fields, phonons or spin–orbit coupling", "program": "dft", "known_error": "We have no test on magnets, and in our tests on 54 other crystals with direct gaps over 1.2 eV, it missed the refractive index measured below the gap by 3% on average."}, "notes": ["In a magnet one shift for all transitions is crude, and those within an ion's own shell, which colour many such crystals, are missing. Its magnetic order, with its orbitals, has less symmetry than the given structure, and so adds to any difference between polarisations. Domains, or warmth, would average that part out.", "The onsets share the error of HSE06's gap. In our tests on 44 magnetic insulators of 3d metals, HSE06 missed the measured gap, mostly an edge of absorption, by 0.7 eV on average, and was usually too wide.", "The remaining notes are on the crystal's structure and ground state.", "In our tests on oxides, the gap in r²SCAN with a U missed measured ones by 0.5 eV on average, and was about as often too wide as too narrow.", "r²SCAN+U can choose the wrong magnetic order, or give one to a crystal that really has none."], "caution": "Some of these results are doubtful; see the notes after them.", "structure": {"cell": {"a": 8.338}, "sites": [["Mg", "24d", 0, 0.25, 0.25], ["Co", "4a", 0, 0, 0], ["O", "8c", 0.25, 0.25, 0.25], ["O", "24e", 0.2278, 0, 0]], "relaxed_in": "r²SCAN+U (U = 2.3 eV on Co)", "starting_structure": "a calculated one from the Alexandria database"}, "values": {"refractive_index_at_long_wavelengths": 1.92, "electronic_permittivity": 3.69, "refractive_index_at_589_nm": 2.0, "abbe_number": 15, "onset_of_direct_absorption_at_1_per_μm_eV": 3.56, "onset_above_band_gap_eV": 0.13, "onset_of_direct_absorption_at_10_per_μm_eV": 3.8, "direct_absorption_at_589_nm_per_μm": 0, "efficiency_of_an_ideal_solar_cell_0.5_μm_thick_by_direct_absorption_percent": 1.0}, "ground_state": {"method": "r²SCAN+U", "program": "dft", "energy_above_hull_meV_per_atom": 0, "magnetic_order": "antiferromagnetic"}, "notes_on_the_results": {"notes": ["Every transition is moved up by 1.15 eV, which makes the least direct gap 3.48 eV, as in HSE06. The band gap in HSE06 is 3.42 eV, and without phonons nothing is absorbed between the two.", "The transition across r²SCAN+U's least direct gap is forbidden or nearly so: its Kane energy 2|p|²/m is under 0.01 eV. The first transition at that point whose mean Kane energy is 1 eV or more lies 1.53 eV higher.", "The polarisations' onsets lie close together: their spread, from where one reaches 1 per μm to where all do, is 0.03 eV.", "Up to 10 eV, the mean ε₂, smoothed, has peaks of 3.4 at 4.1 eV, 5.3 at 5.0 eV, 2.8 at 6.0 eV and 1.1 at 8.4 eV.", "The order of its spins splits polarisations that the given structure makes alike, so the spread of the onsets is unsure, and the birefringence may owe something to that order."]}, "run_times": {"this_property": ["HSE06 single point with band energies (30 atoms, 24 k-points, bands at 6 k-points, spin-polarised): 73 s on 16 vCPUs (AMD EPYC).", "r²SCAN+U single point with independent-particle optics, 2 runs (30 atoms, 160 k-points, spin-polarised): 90 s (1 k-point for the optics, 49 empty bands) and 23 min (82 empty bands) on 16 vCPUs.", "Together these used 6.9 vCPU-hours."]}}